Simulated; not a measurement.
{"formula": "C14H10N4O3", "space_group": "P-1", "property": "spin–orbit splittings at the band edges", "method": {"name": "r²SCAN with spin–orbit coupling", "program": "dft", "known_error": "In our tests on 11 semiconductors with no atom heavier than tellurium, r²SCAN's split-off energies were typically 5% under the measured ones (in Carrier and Wei, arXiv:cond-mat/0403409), while its gaps are usually too narrow, and its spin splittings have had only one test against measurement (Sakano et al., arXiv:1205.3005)."}, "notes": ["The bands, and so the gap, were made self-consistent with spin–orbit coupling, with no atom moved.", "The crystal has an inversion, which with time reversal keeps every level twofold, so no band's spins are split.", "Coordinates of k are in the reciprocal axes of the conventional cell."], "caution": "The crystal's structure or ground state is in some doubt; see the notes after the results.", "values": {"r²SCAN_gap_without_the_coupling_eV": 1.63, "r²SCAN_gap_with_the_coupling_eV": 1.63, "valence_top_at": "zone-boundary point k = (0, 0, 0.5)", "conduction_bottom_at": "zone-boundary point k = (0.5, −0.5, 0.5)", "valence_spin_splitting_meV": 0, "valence_spin_splitting_coefficient_α_eV_Å": 0, "conduction_spin_splitting_meV": 0, "conduction_spin_splitting_coefficient_α_eV_Å": 0}, "structure": {"cell": {"a": 5.696, "b": 9.453, "c": 12.039, "alpha": 111.35, "beta": 96.89, "gamma": 99.52}, "sites": [["C", "2i", 0.0385, 0.2196, 0.2158], ["C", "2i", 0.0819, 0.1908, 0.4238], ["C", "2i", 0.1318, 0.1738, 0.3053], ["C", "2i", 0.1425, 0.1854, 0.1127], ["C", "2i", 0.2419, 0.6508, 0.3447], ["C", "2i", 0.2419, 0.1104, 0.4719], ["C", "2i", 0.2464, 0.657, 0.2308], ["C", "2i", 0.3201, 0.0917, 0.2879], ["C", "2i", 0.3356, 0.1111, 0.0982], ["C", "2i", 0.3947, 0.5747, 0.3896], ["C", "2i", 0.4103, 0.5907, 0.1636], ["C", "2i", 0.4254, 0.061, 0.186], ["C", "2i", 0.433, 0.4831, 0.7916], ["C", "2i", 0.4434, 0.4916, 0.6791], ["H", "2i", 0.0275, 0.2212, 0.6258], ["H", "2i", 0.1077, 0.7197, 0.7759], ["H", "2i", 0.1241, 0.714, 0.1953], ["H", "2i", 0.3046, 0.5343, 0.8441], ["H", "2i", 0.3232, 0.5504, 0.6443], ["H", "2i", 0.3856, 0.5701, 0.4775], ["H", "2i", 0.4126, 0.0952, 0.0181], ["H", "2i", 0.4153, 0.5984, 0.0763], ["H", "2i", 0.4281, 1.0001, 0.8239], ["H", "2i", 0.5128, -0.0039, 0.3969], ["O", "2i", 0.1309, 0.7134, 0.975], ["O", "2i", 0.1451, 0.2021, 0.9264], ["O", "2i", 0.2544, 0.0946, 0.5703], ["N", "2i", 0.0471, 0.2281, 0.0155], ["N", "2i", 0.0718, 0.7334, 0.5213], ["N", "2i", 0.0845, 0.7269, 0.4119], ["N", "2i", 0.378, 0.0535, 0.3862]], "relaxed_in": "r²SCAN+rVV10", "starting_structure": "a measured one from the Crystallography Open Database"}, "ground_state": {"method": "r²SCAN+rVV10", "program": "dft", "energy_above_hull_meV_per_atom": 334, "magnetic_order": "none"}, "notes_on_the_results": {"notes": ["Without the coupling, neither edge is a threefold level that lies clear of the other bands, so no split-off energy is given.", "The remaining notes are on the crystal's structure and ground state.", "Its volume ends 5% smaller than in the measured structure from which it began. The calculation leaves out thermal and zero-point expansion.", "In our tests on crystals of molecules, so narrow a gap in r²SCAN+rVV10 was typically 25 to 40% narrower than HSE06's, which may itself be too narrow."]}, "run_times": {"this_property": ["r²SCAN single point, 2 runs (62 atoms): 14 s (24 k-points) and 29 s (72 k-points) on 16 vCPUs (Intel Xeon).", "r²SCAN single point with band energies, 2 runs (62 atoms, 24 k-points): 30 s (bands at 67 k-points) and 35 s (bands at 82 k-points) on 16 vCPUs.", "r²SCAN+SOC single point with band energies (62 atoms, 24 k-points, with a search for the band edges over many further k-points): 54 s on 16 vCPUs (Intel Xeon).", "Together these used 43 vCPU-minutes."]}}